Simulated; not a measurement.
{"formula": "KCuFe(PO4)2", "space_group": "P2_1/c", "property": "band gap", "method": {"name": "HSE06, without phonons or spin–orbit coupling", "program": "dft", "known_error": "In our tests on 44 magnetic insulators of 3d metals, HSE06 missed the measured gap, mostly an edge of absorption, by 0.7 eV on average, and was usually too wide."}, "notes": ["Whether the gap is direct is judged in the zone of the magnetic cell, which is twice as large as the crystal's primitive cell and folds its bands.", "Excitations within a partly filled d shell can absorb light far below this gap.", "The remaining notes are on the crystal's structure and ground state.", "r²SCAN+U can choose the wrong magnetic order, or give one to a crystal that really has none."], "values": {"band_gap_eV": 3.85, "gap_type": "direct", "least_direct_gap_eV": 3.85, "sizes_of_the_largest_moments_within_atomic_spheres_μB": {"Fe": 4.07, "Cu": 0.76}}, "structure": {"cell": {"a": 7.996, "b": 9.937, "c": 9.095, "beta": 116.24}, "sites": [["K", "4e", 0.1562, 0.1364, 0.0743], ["Cu", "4e", 0.4197, 0.1211, 0.552], ["Fe", "4e", 0.2289, 0.6257, 0.2432], ["P", "4e", 0.12, 0.5865, 0.8503], ["P", "4e", 0.487, 0.159, 0.8578], ["O", "4e", 0.0314, 0.5142, 0.2545], ["O", "4e", 0.0999, 0.7068, 0.7389], ["O", "4e", 0.1021, 0.6304, 0.0035], ["O", "4e", 0.3134, 0.521, 0.8966], ["O", "4e", 0.3428, 0.2349, 0.8931], ["O", "4e", 0.3445, 0.6144, 0.4894], ["O", "4e", 0.3914, 0.0367, 0.7418], ["O", "4e", 0.4591, 0.7464, 0.759]], "relaxed_in": "r²SCAN+U (U = 2.5 eV on Fe)", "starting_structure": "a measured one from the Crystallography Open Database"}, "ground_state": {"method": "r²SCAN+U", "program": "dft", "energy_above_hull_meV_per_atom": 0, "band_gap_eV": 1.7, "magnetic_order": "antiferromagnetic"}, "run_times": {"this_property": ["HSE06 single point with band energies (104 atoms, 4 k-points, bands at 2 k-points, spin-polarised): 2.8 min on 32 vCPUs (AMD EPYC)."]}}